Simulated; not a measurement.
{"formula": "Ti2Fe5AlB2", "space_group": "P4/mbm", "property": "a calculation that gave no result", "of": {"calculation": "magnetocrystalline anisotropy", "settings": {"functional": "r2SCAN", "self-consistent": false}}, "method": {"name": "magnetocrystalline anisotropy, for the crystal as relaxed in r²SCAN", "program": "dft"}, "notes": ["The remaining notes are on the crystal's structure and ground state.", "r²SCAN puts the magnetic metals Cr, Fe and Co too low in energy beside many of their compounds, so one that has been made can seem unstable, most of all where that element is among its competing phases.", "r²SCAN can give a metal moments that are too large, or that the real one lacks, and can choose the wrong order."], "structure": {"cell": {"a": 8.448, "c": 3.013}, "sites": [["Ti", "4g", 0.1751, 0.6751, 0], ["Fe", "2c", 0, 0.5, 0.5], ["Fe", "8j", 0.0685, 0.2196, 0.5], ["Al", "2a", 0, 0, 0], ["B", "4g", 0.3775, 0.8775, 0]], "relaxed_in": "r²SCAN", "starting_structure": "a calculated one from the Alexandria database"}, "ground_state": {"method": "r²SCAN", "program": "dft", "energy_above_hull_meV_per_atom": 153, "magnetic_order": "ferrimagnetic"}, "notes_on_the_results": {"notes": ["The anisotropy is not settled, since the spins' response to spin–orbit coupling comes out unstable. An unstable response may be the method's fault, or the calculated collinear order may be no minimum."]}, "run_times": {"this_calculation": ["r²SCAN single point with force-theorem magnetic anisotropy, stopped by an error, 3 runs (20 atoms, 216 k-points, spin-polarised): 92 s to 2.2 min each on 16 vCPUs, summing to 5.4 min."]}}